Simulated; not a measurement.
{"formula": "K3ScU2O9", "space_group": "P-3m1", "property": "spin–orbit splittings at the band edges", "method": {"name": "r²SCAN with spin–orbit coupling", "program": "dft", "known_error": "In our tests on 11 semiconductors with no atom heavier than tellurium, r²SCAN's split-off energies were typically 5% under the measured ones (in Carrier and Wei, arXiv:cond-mat/0403409), while its gaps are usually too narrow, and its spin splittings have had only one test against measurement (Sakano et al., arXiv:1205.3005)."}, "notes": ["The bands, and so the gap, were made self-consistent with spin–orbit coupling, with no atom moved.", "The crystal has an inversion, which with time reversal keeps every level twofold, so no band's spins are split.", "The remaining notes are on the crystal's structure and ground state.", "Where empty 5f levels set the gap, that in r²SCAN can be far narrower than a hybrid functional's, and we haven't tested it against measurement.", "With spin–orbit coupling a gap in r²SCAN is usually too narrow, so it needn't be nearer the real one than the gap without."], "values": {"r²SCAN_gap_without_the_coupling_eV": 2.08, "r²SCAN_gap_with_the_coupling_eV": 1.8, "valence_top_at": "K", "conduction_bottom_at": "A", "valence_spin_splitting_meV": 0, "valence_spin_splitting_coefficient_α_eV_Å": 0, "conduction_spin_splitting_meV": 0, "conduction_spin_splitting_coefficient_α_eV_Å": 0}, "structure": {"cell": {"a": 5.933, "c": 7.28}, "sites": [["K", "1a", 0, 0, 0], ["K", "2d", "1/3", "2/3", 0.3393], ["Sc", "1b", 0, 0, 0.5], ["U", "2d", "1/3", "2/3", 0.8234], ["O", "3e", 0.5, 0, 0], ["O", "6i", 0.169, 0.831, 0.6685]], "relaxed_in": "r²SCAN", "starting_structure": "a calculated one from the Alexandria database"}, "ground_state": {"method": "r²SCAN", "program": "dft", "energy_above_hull_meV_per_atom": 6, "magnetic_order": "none"}, "notes_on_the_results": {"notes": ["Without the coupling, the valence edge at K has three levels within 297 meV. With it, the second pair of levels there lies 376 meV lower than the first, and the third 379 meV lower. The closest fit to one threefold level has a split-off energy of 9.7 meV. That doesn't count as a value, since the fit misses one of the levels by 54 meV.", "Without the coupling, the conduction edge isn't a threefold level that lies clear of the other bands, so it gets no split-off energy."]}, "run_times": {"this_property": ["r²SCAN+SOC single point with band energies (15 atoms, 4×4×4 k-mesh, with a search for the band edges over many further k-points): 6 s on 16 vCPUs (AMD EPYC)."]}}